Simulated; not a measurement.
{"formula": "CaYPd2Al4", "space_group": "Amm2", "property": "plasma frequency and Fermi velocity", "method": {"name": "r²SCAN", "program": "The DFT code and BoltzTraP2 26.3.1", "known_error": "In our tests on 28 metals, its plasma frequencies missed the measured ones by 13% in the median and were mostly too high, most of all in the magnets Fe and FeSn, at 1.7 and 2.6 times the measured."}, "notes": ["BoltzTraP2 interpolated the bands from 1576 irreducible k-points. The sums over the Fermi surface are at 300 K, without spin–orbit coupling. The plasma frequency is Drude's, unscreened. All electrons are taken to have one mean free path λ, which isn't calculated. Correlations that make electrons heavier are left out."], "values": {"plasma_frequency_eV": 4.23, "rms_fermi_velocity_1e5_m_per_s": 5.38, "resistivity_times_mean_free_path_1e-16_ohm_m2": 15.8, "lowest_plasma_frequency_eV": 3.82, "highest_plasma_frequency_eV": 4.83, "resistivity_times_mean_free_path_along_best_axis_1e-16_ohm_m2": 12.7, "resistivity_times_mean_free_path_along_worst_axis_1e-16_ohm_m2": 19.2}, "structure": {"cell": {"a": 7.1, "b": 4.239, "c": 10.318}, "sites": [["Ca", "2a", 0, 0, 0], ["Y", "2b", 0.5, 0, 0.1264], ["Pd", "2a", 0, 0, 0.2769], ["Pd", "2b", 0.5, 0, 0.8484], ["Al", "4c", 0.1956, 0, 0.7177], ["Al", "4c", 0.3066, 0, 0.4095]], "relaxed_in": "r²SCAN", "starting_structure": "a calculated one from the Open Quantum Materials Database"}, "ground_state": {"method": "r²SCAN", "program": "dft", "energy_above_hull_meV_per_atom": 12, "magnetic_order": "none"}, "notes_on_the_results": {"notes": ["The plasma frequency is 4.83 eV along b, 3.97 along c and 3.82 along a, with a root mean square of 4.23. On their own k-mesh, these sums have 0.46 states per eV and atom at the Fermi level.", "The resistivity times λ is 12.7 × 10⁻¹⁶ Ω m² along b, 16.9 along c and 19.2 along a, with a harmonic mean of 15.8."]}, "run_times": {"this_property": ["r²SCAN single point with band energies (8 atoms, 288 k-points, bands at 102 k-points): 26 s on 4 vCPUs (AMD EPYC).", "r²SCAN single point with band energies, 6 runs (8 atoms, 288 k-points): from 12 s (bands at 228 k-points) to 35 s (bands at 1,576 k-points) on 16 vCPUs (AMD EPYC), summing to 1.7 min.", "BoltzTraP2, band interpolation and Boltzmann transport, 4 runs (8 atoms, 5 bands): from 5 s (102 irreducible k-points) to 17 s (1,576 irreducible k-points) on 4 vCPUs (AMD EPYC), summing to 34 s.", "Together these used 31 vCPU-minutes."]}}